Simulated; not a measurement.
{"formula": "ZrP2S6", "space_group": "Fdd2", "property": "large polarons", "method": {"name": "r²SCAN+rVV10, by Fröhlich's model and Feynman's solution of it, from the band masses, the Born charges and the vibrations at Γ, with the response to a field in r²SCAN", "program": "dft", "known_error": "In our tests on six simple semiconductors and halides, the electrons' coupling lay within 20% of the value that follows from measurements in five (listed by Devreese, arXiv:cond-mat/0004497) and was half of it in CuCl (whose measured phonon we took from memory), and holes, edges of d or f bands and compounds of Pb, Bi or Po weren't tested."}, "notes": ["Masses are in electron masses, at the polar phonons' energy from each band edge, and α is the Fröhlich coupling. The model leaves out short-range forces, which can trap a carrier whatever its α.", "Here k is in the reciprocal vectors of the cell that is given.", "The remaining notes are on the crystal's structure and ground state.", "The gap in r²SCAN+rVV10 is typically 20 to 30% too narrow, by our tests."], "caution": "Some of these results are doubtful; see the notes after them.", "values": {"electron_frohlich_coupling": null, "electron_polaron_binding_meV": null, "electron_polaron_mass_m_e": null, "hole_frohlich_coupling": 2.01, "hole_polaron_binding_meV": 78, "hole_polaron_mass_m_e": 2.9, "mean_longitudinal_polar_phonon_meV": 38}, "structure": {"cell": {"a": 7.651, "b": 11.427, "c": 21.806}, "sites": [["Zr", "8a", 0, 0, 0], ["P", "16b", 0.1116, 0.062, 0.1613], ["S", "16b", 0.0148, 0.2229, 0.9844], ["S", "16b", 0.006, 0.224, 0.1696], ["S", "16b", 0.0116, 0.2762, 0.3316]], "relaxed_in": "r²SCAN+rVV10", "starting_structure": "a guess, made by putting other elements into another crystal's structure, and relaxing or resizing it with learned potentials"}, "ground_state": {"method": "r²SCAN+rVV10", "program": "dft", "energy_above_hull_meV_per_atom": 16, "magnetic_order": "none"}, "notes_on_the_results": {"notes": ["ε∞ is 4.95 and ε₀ is 8.03, and 1/ε∞ − 1/ε₀, as a mean over directions, is 0.0760. The longitudinal polar modes that screen most lie between 20 and 75 meV. One mean stands for them only roughly.", "Electrons, at Γ: the conductivity mass is 2.6, and α uses ⟨√m⟩² = 2.9. Summed over the polar modes, α is 2.54, and with a mean phonon of 38 meV the length √(ħ/2mω) is 6.0 Å. The polaron is bound by 98.8 meV, and its mass is 5.3. With the band's anisotropy, the coupling adds to the polaron's mass, to first order, as α = 3.45 would in a round band. By direction and band, the masses run from about 1.2 to 27 or more, so one mass stands for them only roughly. So heavy a carrier, with so short a length, may really be a small polaron, which this model doesn't describe. The conductivity mass and the polaron's mass are unsure, since they depend on how the band is interpolated and averaged between the calculated directions. The band is no ellipsoid, and by a rough estimate its warping could change the polaron's mass by over a fifth. None of these numbers for the electrons counts as a value, since in r²SCAN+rVV10 another valley at a point near k = (0.61, 0, 0), or a flat stretch of the band, lies within 0.05 eV of their edge, and the model leaves that out.", "Holes, at a point near k = (0.47, 0.3, 0): the conductivity mass is 1.9, and α uses ⟨√m⟩² = 1.8. Summed over the polar modes, α is 2.01, and with a mean phonon of 38 meV the length √(ħ/2mω) is 7.4 Å. The polaron is bound by 78.1 meV, and its mass is 2.9. By direction and band, the masses run from about 1.2 to 3.7 or more, so one mass stands for them only roughly.", "Each band within 0.12 eV of an edge is calculated out to 0.4 Å⁻¹ from it, and interpolated smoothly between the calculated directions. The conductivity mass is from the carriers' mean squared speed in those bands, by Boltzmann's weights. Their kT is set to two fifths of the phonons' energy, so that a parabolic band's current would be carried at that energy.", "For the coupling and the range of masses, a band is taken as a parabola in each direction, which understates α and the polaron's mass where it flattens further out. Where it doesn't reach the phonons' energy, the parabola is fitted where it comes nearest to that, and is rough. In the coupling, a split-off band counts by its Boltzmann factor at 300 K, or is left out if it's over 0.04 eV away and flat in some direction. A polaron's mass is the conductivity mass times the factor that Feynman's whole solution gives for the ellipsoid that best fits its band.", "The stiffness against its softest strain is too small, or too uncertain, to tell whether the structure is mechanically stable.", "The remaining notes are on the crystal's structure and ground state.", "The crystal lies 16 meV per atom above another structure of this formula, one from the Materials Project in space group P4_2/m."]}, "run_times": {"this_property": ["r²SCAN+rVV10 finite-difference Γ-point phonons with their ground state (18 atoms, 32 k-points): 78 s on 16 vCPUs (AMD EPYC).", "r²SCAN DFPT permittivity and Born charges with their ground state (18 atoms, 32 k-points, further k-points of its own for the field's response): 24 s on 16 vCPUs (AMD EPYC).", "r²SCAN+rVV10 single point with band energies, 2 runs (18 atoms, 24 k-points): 11 s (bands at 56 k-points) and 17 s (bands at 197 k-points) on 16 vCPUs (AMD EPYC).", "r²SCAN+rVV10 single point with band energies, 3 runs (18 atoms, 24 k-points): from 10 s (bands at 7 k-points) to 26 s (bands at 10 k-points) on 4 vCPUs, summing to 53 s.", "Together these used 38 vCPU-minutes."]}}